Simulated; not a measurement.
{"formula": "Mn2NiRh5", "space_group": "Pbam", "property": "relaxed structure and formation energy", "method": {"name": "r²SCAN", "program": "dft", "known_error": "On magnetic metals in our tests, it missed measured formation enthalpies by 0.08 eV per atom and volumes by 2% on average. Its competing phases and elements may have used any of our builds. Put on one zero, their energies agreed within 0.13 meV per atom in nine of ten, but about one magnetic run in fifty ended in another state."}, "notes": ["A learned potential took the relaxation's first steps, and DFT finished it. No distortion of lower symmetry was looked for, except any that an order of spins or orbitals brings, so the crystal may be unstable against one.", "The hull is built from a list of measured and predicted phases of these elements, in the same method. Most of those were relaxed by a learned potential and then loosely by DFT, which in a few left the potential's cell as it was.", "In our tests the cohesive energies of 22 transition metals missed by 0.4 eV per atom on average, and a compound carries its elements' errors in proportion.", "The states at the Fermi level are averaged over about 0.1 eV.", "A label such as Rh1 counts that element's sites, in the structure's order.", "The formation energy is relative to antiferromagnetic δ-Mn (lower in r²SCAN than its usual form), ferromagnetic fcc Ni and fcc Rh.", "Our list of phases has no other structure of this formula, so none was compared.", "r²SCAN can give a metal moments that are too large, or that the real one lacks, and can choose the wrong order."], "values": {"formation_energy_eV_per_atom": -0.199, "energy_above_hull_meV_per_atom": 23, "cohesive_energy_eV_per_atom": 4.99, "band_gap_eV": 0.0, "states_at_fermi_level_per_eV_per_atom": 0.93, "unenhanced_sommerfeld_coefficient_mJ_per_K2_per_mol_of_atoms": 2.2, "density_g_per_cm3": 10.65, "volume_Å3_per_atom": 13.32, "magnetic_order": "antiferromagnetic", "kind_of_order_is_decided_in_this_method": true, "net_moment_μB_per_formula_unit": 0.0, "dimensions_of_bonding": 3, "is_polar": false, "nearest_neighbours_Å": {"Mn–Rh": 2.61, "Ni–Rh": 2.62}, "neighbours": {"Mn": "10 Rh at 2.61 to 2.70 Å and 2 Ni at 2.69 Å [cuboctahedron]", "Ni": "8 Rh (4 at 2.62, 2 at 2.63 and 2 at 2.65 Å) and 4 Mn at 2.69 Å [cuboctahedron]", "Rh1": "4 Mn at 2.65 Å, 2 Ni at 2.65 Å and 6 Rh (2 at 2.66 and 4 at 2.69 Å) [cuboctahedron]", "Rh2": "4 Mn (2 at 2.61, 1 at 2.68 and 1 at 2.69 Å), 2 Ni at 2.62 Å and 6 Rh (2 at 2.68 and 4 at 2.69 Å) [cuboctahedron]", "Rh3": "1 Ni at 2.63 Å, 4 Mn (2 at 2.64 and 2 at 2.70 Å) and 7 Rh at 2.65 to 2.69 Å [cuboctahedron]"}, "shortest_distances_of_other_pairs_Å": {"Mn–Mn": 3.68, "Ni–Ni": 3.81}, "lowest_mixture_of_other_formulas": [{"formula": "MnRh7", "space_group": "Fm-3m", "share_of_atoms": 0.556, "formation_energy_eV_per_atom": -0.129, "structure_is_by_analogy": true}, {"formula": "MnRh", "space_group": "Pm-3m", "share_of_atoms": 0.278, "formation_energy_eV_per_atom": -0.42, "structure_is_from": "the Materials Project"}, {"formula": "MnNi3", "space_group": "Pm-3m", "share_of_atoms": 0.167, "formation_energy_eV_per_atom": -0.203, "structure_is_from": "the Materials Project"}], "energy_above_that_mixture_meV_per_atom": 23}, "structure": {"cell": {"a": 5.294, "b": 10.572, "c": 3.807}, "sites": [["Mn", "4g", 0.2422, 0.3754, 0], ["Ni", "2b", 0, 0, 0.5], ["Rh", "2d", 0, 0.5, 0.5], ["Rh", "4g", 0.235, 0.1222, 0], ["Rh", "4h", 0.0161, 0.7514, 0.5]], "relaxed_in": "r²SCAN", "before_relaxation": {"source": "a calculated one from the Alexandria database", "space_group": "Pbam", "cell": {"a": 5.33, "b": 10.637, "c": 3.8}, "sites": [["Mn", "4g", 0.2403, 0.3747, 0], ["Ni", "2b", 0, 0, 0.5], ["Rh", "2d", 0, 0.5, 0.5], ["Rh", "4g", 0.2333, 0.1214, 0], ["Rh", "4h", 0.0179, 0.7523, 0.5]]}}, "run_times": {"relaxation_and_ground_state": ["The learned potential PET-OMat, first guess at the structure, which DFT may not use (16 atoms): 9 s on 4 vCPUs (AMD EPYC).", "r²SCAN single point (16 atoms, 48 k-points, spin-polarised): 20 s on 4 vCPUs (AMD EPYC).", "r²SCAN single point, 18 runs (spin-polarised): from 11 s (16 atoms, 180 k-points, light settings) to 46 s (32 atoms, 210 k-points) on 16 vCPUs, summing to 7.8 min.", "r²SCAN relaxation, 3 runs (spin-polarised): from 25 s (16 atoms, 180 k-points, 5 steps) to 42 s (32 atoms, 96 k-points, 4 steps) on 16 vCPUs (AMD EPYC), summing to 1.8 min.", "r²SCAN single point with band energies (32 atoms, 210 k-points, bands at 126 k-points, spin-polarised): 2.1 min on 16 vCPUs (AMD EPYC).", "Together these used 3.2 vCPU-hours."]}}